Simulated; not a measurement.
{"formula": "MgGa2O4", "space_group": "P4_122", "property": "point defect", "of": {"defect": "Cl on O's site", "site": ["O", "8d", 0.0106, 0.2579, 0.751]}, "method": {"name": "r²SCAN supercell at one k-point, searched from several starting structures in PBEsol, relaxed in VASP, given its energies by single points in our DFT code, corrected for its size, and set against HSE06's band edges", "program": "VASP 6.6.1 for the supercells' structures, with our DFT code for their energies, our DFT code for the band edges and the permittivity, and pydefect 0.10.1 for the correction", "known_error": "Twenty donors' levels were 0.15 eV from measured ones on average, but the seven deeper than 0.1 eV were 0.4 off and the worst 1.4; formation energies were 0.5 eV off for Schottky and Frenkel pairs, nearly all in halides, and a like calculation of neutral oxygen vacancies was 0.8 eV off. All those tests but the oxygen vacancies' had VASP's energies for the supercells, and not our DFT code's. The cells weren't relaxed again in our DFT code, which would usually change the energies only slightly."}, "notes": ["Charges from +1 to −1 were calculated, in a supercell of 112 atoms whose images lie 11.7 Å apart. There, at one mean-value k-point, away from Γ, VASP relaxed eleven defect structures with PBEsol, and then, with r²SCAN, the best at each charge that the defect held. A relaxation stops, often at its first step in the second functional, once it is predicted to gain under 4 meV more in the first or 8 meV in the second, and that gain is counted. One that runs out of steps may have up to 50 meV left. The size correction (after Kumagai and Oba) uses a static permittivity of 9.5 to 9.6 by axis. Of two sites it is on the one that is lowest at a charge of +1, by 0.25 eV in PBEsol. Its other charges were started only there, and on another site its levels may differ.", "The remaining notes are on the crystal's structure and ground state.", "The gap in r²SCAN is typically 20 to 30% too narrow, by our tests."], "caution": "Some of these results are doubtful; see the notes after them.", "structure": {"cell": {"a": 5.849, "c": 8.264}, "sites": [["Mg", "4a", 0, 0.2448, 0], ["Ga", "4b", 0.5, 0.2427, 0], ["Ga", "4c", 0.2533, 0.2533, 0.375], ["O", "8d", 0.0106, 0.2579, 0.751], ["O", "8d", 0.258, 0.4865, 0.9899]], "relaxed_in": "r²SCAN", "starting_structure": "a calculated one from the Open Quantum Materials Database"}, "values": {"host_band_gap_eV": 4.76, "stable_charges": [1, 0], "further_charges_may_be_stable": true, "transition_levels": [{"charges": "+1/0", "above_valence_band_eV": null, "below_conduction_band_eV": null}], "formation_energy_with_fermi_level_at_valence_band_top_eV": {"+1": -1.47, "0": null}, "formation_energy_with_fermi_level_in_mid_gap_eV": 0.91, "growth_for_these_energies": {"favours_the_defect": "most", "chemical_potentials_from_elements_at_0_K_eV": {"Cl": -1.77, "O": -3.36}, "in_equilibrium_with": ["solid MgCl₂ from the Materials Project", "solid GaO from our own calculations"]}, "unpaired_electrons": {"+1": 0, "0": 1}}, "ground_state": {"method": "r²SCAN", "program": "our DFT code", "energy_above_hull_meV_per_atom": 0, "magnetic_order": "none"}, "notes_on_the_results": {"notes": ["Aligned by the mean electrostatic potential, HSE06's valence-band top lies 0.81 eV below r²SCAN's, and its conduction-band bottom 0.29 eV above r²SCAN's, whose gap is 3.66 eV with the supercell's settings. Unless it is said below, a deep level stays put while those edges move, so its depth changes by that edge's shift.", "The formation energies and levels are from single points in our DFT code with r²SCAN, at the same k-point, on the structures that VASP relaxed: the perfect cell's and the defect's at a charge of +1, and also as the trapped electron distorts it. The elements' energies are our DFT code's too, as the chemical potentials are. The structures, the spins and the orbitals that decide which states count are VASP's. So are r²SCAN's own gap and band edges above.", "It isn't known whether the defect can turn negative.", "At a charge of +1, it has 2 Ga at 2.28 to 2.36 Å and 2 Mg at 2.34 to 2.36 Å, where O had 2 Ga at 1.86 to 1.96 Å and 2 Mg at 2.05 Å. At a charge of 0 the defect has the localised electron. 31% of its orbital is on one Ga, with 11% on another Ga and 39% in all on five O nearby. The first Ga's 3 bonds to O, of 1.83 Å, lengthen by 0.07 Å, and its bond to Cl, of 2.28 Å, lengthens by 0.16 Å. The Ga moves 0.24 Å relative to those neighbours.", "At a charge of −1 the extra electrons spread widely from each of the search's usual starting structures that settled in PBEsol, whose conduction band lies too low. So four distorted starting structures were relaxed again at a k-point where that band lies 0.81 eV higher. None gave a settled structure with those electrons localised in the gap. A DX centre isn't ruled out.", "These further numbers aren't settled. The distortion that traps the electron costs 1.48 eV, so that its light would peak at 3.17 eV.", "At a charge of 0 the electron is loosely trapped. In our tests such ones came out up to 1.1 eV deeper than in HSE06, so that charge's energy and levels aren't settled.", "These numbers aren't settled, and are only for information. With the Fermi level at the valence-band top, the formation energy came out at 3.19 eV at a charge of 0. A localised carrier's energy is from an orbital of the distorted cell without it, and moves with its band edge from r²SCAN to HSE06. Counted from the valence-band top, the runs put the level (+1/0) at 4.65 eV.", "Cl₂ and O₂ are taken as no richer than at 1000 K and 1 bar, and all else is at 0 K. With the Fermi level less than 1.47 eV above the valence-band top its energy is below zero, so it would form until it had pushed the Fermi level back. The supercell's shape and volume were held, and the strain around this Cl reaches its images, so the formation energies may be too high or too low.", "Only the nearest neighbours are listed, so longer bonds may be left out. HSE06 often makes so wide a gap too narrow, by a few tenths of an eV or, in the widest, by over 2 eV, so levels may lie further from one edge or both than is given, and one just inside the true gap may be missed. The edges' error also passes into the formation energies of charged states, and of those with a shallow or localised carrier."]}, "run_times": {"this_property": ["Our DFT code, r²SCAN single point (28 atoms, 36 k-points): 18 s on 4 vCPUs (AMD EPYC).", "Our DFT code, HSE06 single point (28 atoms, 32 k-points): 75 s on 16 vCPUs (AMD EPYC).", "Our DFT code, r²SCAN single point with band energies (28 atoms, 64 k-points, bands at 4 k-points): 19 s on 4 vCPUs (Intel Xeon).", "Our DFT code, r²SCAN DFPT Γ-point phonons, permittivity and Born charges with their ground state (28 atoms, 36 k-points, further k-points of its own for the field's response): 76 s on 16 vCPUs (AMD EPYC).", "pydefect, finite-size charge corrections, 15 runs: 2 to 4 s each on 4 vCPUs, summing to 37 s.", "Our DFT code, r²SCAN single point, 3 runs (112 atoms, 1 k-point): from 48 s to 56 s (both of those: charged cell) on 4 vCPUs (Intel Xeon), summing to 2.6 min.", "Our DFT code, r²SCAN single point with band energies (28 atoms, 64 k-points, bands at 14 k-points): 37 s on 4 vCPUs (Intel Xeon).", "Its runs, timed or not, include those on the perfect crystal, and any on an element, but not those behind its hull of competing phases."]}}